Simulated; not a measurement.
{"formula": "LaPt3Al2", "space_group": "P6/mmm", "property": "optical response and colour of a metal", "method": {"name": "r²SCAN", "program": "dft", "known_error": "In our tests on 21 metals, its reflectance near 633 nm missed the measured one by 4 percentage points in the median, but by 19 to 28 in copper, TiN and AuAl₂, and in an earlier test by 38 in VN."}, "notes": ["The spectrum is that of independent particles, without local fields or spin–orbit coupling. The free electrons' damping isn't calculated, but taken as 0.1 eV. The transitions between bands are smeared by 0.1 eV, and their lifetimes, which would smooth peaks and dips, are left out.", "A reflectance is a flat surface's at normal incidence, and the colour is that of its mirror reflection in daylight. They and ε are means over polarisations. The film is free-standing and has that mean ε, and the sunlight is AM1.5G. The sphere is far smaller than the wavelength, and a value for a range is a mean over photon energy. The dip is the lowest clear local minimum from 390 to 750 nm, and its place is only rough.", "r²SCAN misplaces the f levels of La, so the transitions from or to them are unreliable.", "The lowest plasmon is taken as the first energy at which ε₁ rises through zero with an ε₂ under 2, or under 5 if that zero is sharp. The strongest peak of energy loss can lie far higher. Over 8 eV ε₁ often grazes zero, so the plasmon can be many eV wide, and another zero could have counted. Its energy hasn't been tested against measurement."], "values": {"unscreened_plasma_energy_of_free_electrons_eV": 5.75, "least_unscreened_plasma_energy_over_polarisations_eV": 3.74, "polarisation_of_plasmon_and_onset": "along c", "lowest_plasmon_eV": 12.3, "interband_onset_eV": null, "reflectance_percent": {"450 nm": 53, "550 nm": 53, "633 nm": 57, "650 nm": 58}, "permittivity_at_633_nm": {"ε1": -3.4, "ε2": 11}, "dip_in_reflectance": {"wavelength_nm": 510, "reflectance_percent": 51}, "interband_ε2": {"0.5 eV": 41, "0.75 eV": 43, "1 eV": 25, "1.25 eV": 16, "1.5 eV": 11, "2 eV": 10, "3 eV": 6.4, "5 eV": 11}, "plasmonic_quality_−ε1/ε2_at_633_nm": 0.31, "colour_CIELAB": {"L*": 78, "a*": 2, "b*": 2, "C*": 3}, "sunlight_absorbed_by_an_opaque_piece_percent": 39, "daylight_through_a_10_nm_film_percent": 39, "width_of_hyperbolic_range_eV": 0.0, "absorption_of_a_small_sphere_in_water_um2_per_um3": {"400 to 700 nm": 25, "700 to 1350 nm": 5.8}, "mean_interband_ε2_from_800_to_2500_nm": 27}, "structure": {"cell": {"a": 5.642, "c": 3.949}, "sites": [["La", "1a", 0, 0, 0], ["Pt", "3g", 0.5, 0, 0.5], ["Al", "2c", "1/3", "2/3", 0]], "relaxed_in": "r²SCAN", "starting_structure": "a calculated one from the Materials Project"}, "ground_state": {"method": "r²SCAN", "program": "dft", "energy_above_hull_meV_per_atom": 0, "magnetic_order": "none"}, "notes_on_the_results": {"notes": ["The free electrons' plasma energy is 5.75 eV (3.7 across c and 8.4 along c). The plasmon is given for light polarised along c, where the crystal conducts best. That polarisation's ε₁ first rises through zero at 3.21 eV, but with an ε₂ of 4.3 that is too damped to count as a plasmon. With such a loss a zero counts only if its width is under a fifth of its energy, and this one's width is 1.08 eV. The lowest zero that is sharp, or has little loss, is the plasmon at 12.30 eV.", "Up to 8 eV, the mean ε₂ of the transitions between bands has local peaks of 49 at 0.6 eV, 13 at 2.6 eV, 8.5 at 3.6 eV and 11 at 5.1 eV. For light polarised along c, the ε₂ of the transitions between bands is already over 1 at 0.3 eV, the lowest energy that is looked at, so no onset is given. A clear window, in which it stays under 1 just above the plasmon, is looked for only where the plasmon lies under 5 eV.", "At 633 nm, by axis, ε is 1.9 + 13i across c and −14 + 6.1i along c. Depending on the polarisation, it reflects 45% across c and 82% along c, a contrast of 37 points.", "Between 0.5 and 5 eV, a small sphere of it in water absorbs with its most prominent peak at 2.88 eV, where its cross-section for each volume is 46 μm² per μm³ and ε is −2.5 + 4.1i for the polarisation that absorbs most. The sphere's plasmon needs ε₁ near −3.5 and a small ε₂.", "From 1.58 eV to 2.62 eV, ε₁ is negative for one polarisation and positive for another, and that is the widest of several such stretches. But to count as hyperbolic it has to be larger in size than ε₂ in both, and no such range is 0.05 eV wide. Within that stretch it comes nearest at 2.40 eV, where ε is 4.5 + 14i across c and −6.8 + 5.2i along c."]}, "run_times": {"this_property": ["r²SCAN single point with independent-particle optics (6 atoms, 704 k-points, 60 empty bands): 18 min on 4 vCPUs (AMD EPYC)."]}}